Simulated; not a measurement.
{"formula": "YAgSe2", "space_group": "P2_12_12_1", "property": "refractive index and optical absorption", "method": {"name": "r²SCAN by independent particles, moved to HSE06's gap, without excitons, local fields, phonons or spin–orbit coupling", "program": "dft", "known_error": "In our tests on 54 crystals with direct gaps over 1.2 eV, it missed the refractive index measured below the gap by 3% on average, while Abbe numbers were about a quarter too high, and absorption near the edge was often only half the measured."}, "notes": ["The onsets share the error of HSE06's gap. In our tests on 80 compounds of Cu or Ag, HSE06 missed the measured gap by 0.35 eV on average, and was usually too narrow.", "The remaining notes are on the crystal's structure and ground state.", "A real form can lie above another if it is made at high pressure or temperature. DFT can also misrank two forms, as r²SCAN puts rutile above anatase, and hcp Co above bcc.", "r²SCAN puts Cu's and Ag's filled d levels too high, so such a compound's gap is typically 0.6 to 1.1 eV too narrow, and can close."], "caution": "Some of these results are doubtful; see the notes after them.", "structure": {"cell": {"a": 4.243, "b": 6.821, "c": 13.787}, "sites": [["Ag", "4a", 0.005, 0.2051, 0.3743], ["Y", "4a", 0.2302, 0.7055, 0.3725], ["Se", "4a", 0.2305, 0.5905, 0.7262], ["Se", "4a", 0.2349, 0.991, 0.5258]], "relaxed_in": "r²SCAN", "starting_structure": "a calculated one from the Materials Project"}, "values": {"refractive_index_at_long_wavelengths": 2.69, "electronic_permittivity": 7.23, "refractive_index_at_589_nm": 2.97, "refractive_index_at_589_nm_by_polarisation": {"along a": 2.9, "along b": 3.01, "along c": 3.0}, "birefringence_at_long_wavelengths": 0.097, "birefringence_at_589_nm": 0.11, "abbe_number": null, "onset_of_direct_absorption_at_1_per_μm_eV": 2.69, "onset_above_band_gap_eV": 0.64, "onset_of_direct_absorption_at_10_per_μm_eV": 3.01, "direct_absorption_at_589_nm_per_μm": 0.033, "efficiency_of_an_ideal_solar_cell_0.5_μm_thick_by_direct_absorption_percent": 9.1}, "ground_state": {"method": "r²SCAN", "program": "dft", "energy_above_hull_meV_per_atom": 10, "magnetic_order": "none"}, "notes_on_the_results": {"notes": ["Every transition is moved up by 0.48 eV, which makes the least direct gap 2.05 eV, as in HSE06. That is also its band gap.", "The transition across r²SCAN's least direct gap, at Γ, is weak: its Kane energy 2|p|²/m is 0.04 eV, as a mean over polarisations (0.00 along a, 0.07 along b and 0.06 along c). That is summed over the 2 transitions within about 0.03 eV of the lowest. The first transition at that point whose mean Kane energy is 1 eV or more lies 0.79 eV higher.", "Direct absorption that is under 1 per μm, but can still matter in a thick piece, begins at the least direct gap of 2.05 eV.", "Some polarisation reaches 1 per μm at 2.51 eV, and at 2.75 eV all of them do, a spread of 0.24 eV. By axis, it is first reached at 2.51 eV along a, 2.75 eV along b and 2.71 eV along c.", "Up to 9 eV, the mean ε₂, smoothed, has a peak of 10 at 3.8 eV.", "Light of 589 nm lies above the direct gap, so the index there is the real part of a complex one, which we haven't tested and which can change fast with the wavelength. The mean index rises by 0.3032 from 656 to 486 nm, for an Abbe number of 6.5, which doesn't count, since the crystal absorbs at or near those wavelengths.", "Sunlight (AM1.5G) offers 13.4 mA/cm² above the band gap of 2.05 eV, of which a film 500 nm thick on a mirror, with no reflection at its front, absorbs 5.7. With only the radiative loss of a perfect absorber with that gap, a film's efficiency would be 9.1%.", "The remaining notes are on the crystal's structure and ground state.", "The crystal lies 10 meV per atom above another structure of this formula, one built by analogy with a form of YAgTe₂, in space group P-42_1m."]}, "run_times": {"this_property": ["HSE06 single point with band energies (16 atoms, 24 k-points, bands at 2 k-points): 53 s on 16 vCPUs (AMD EPYC).", "r²SCAN single point with independent-particle optics, 2 runs (16 atoms, 40 k-points): 53 s (1 k-point for the optics, 48 empty bands) and 17 min (93 empty bands) on 4 vCPUs (AMD EPYC).", "Together these used 85 vCPU-minutes."]}}